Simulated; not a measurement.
{"formula": "GaUBr6", "space_group": "C2/m", "property": "electric field gradients and quadrupole couplings", "method": {"name": "r²SCAN+rVV10", "program": "dft", "known_error": "In our tests on 74 crystals, none a known magnet or with a U, 83 quadrupole couplings lay typically 10% from the measured ones, but small ones can be far off, and in four salts with nearly degenerate d orbitals Fe's Mössbauer splittings were mostly 1.6 to 3 times too large."}, "notes": ["The gradients are for atoms at rest. Vzz is the tensor's principal value of largest size. A coupling is the size of eQVzz/h, for the isotope's tabulated quadrupole moment Q (Stone, IAEA, INDC(NDS)-0833, 2021). A site's number counts its element's sites in the structure's order.", "Spin–orbit coupling is left out, which can move the gradients at and beside U. In our tests it moved some heavy elements' by next to nothing, and Bi's in Bi₂Se₃ by over half.", "The gradients are those of the magnetic state, whose order, uneven filling of the orbitals or slight distortion can give a site a gradient or an asymmetry that the structure's symmetry forbids. Where it makes a site's atoms differ, the largest is given. An NQR line leaves out the hyperfine field of that order, which would split it.", "The remaining notes are on the crystal's structure and ground state.", "A partly filled 5f shell has several states in r²SCAN, and a calculation can end in one that is up to 0.1 eV per atom above the lowest, with another gap and another ranking of the magnetic orders.", "The ground state's moments on uranium are the spins alone, without the orbital moments that spin–orbit coupling brings. The real moments on uranium, and their order, may be quite different, or they may vanish.", "r²SCAN puts the filled 5f levels of uranium too high and the empty ones too low, so the real gap may be much wider than r²SCAN's, as it was by 1.5 to 2 eV in our tests of three dioxides.", "r²SCAN+rVV10 can choose the wrong magnetic order, or give one to a crystal that really has none."], "structure": {"cell": {"a": 7.138, "b": 11.371, "c": 6.979, "beta": 105.84}, "sites": [["Ga", "2a", 0, 0, 0], ["U", "2d", 0, 0.5, 0.5], ["Br", "4i", 0.2442, 0, 0.7196], ["Br", "8j", 0.2165, 0.3364, 0.7431]], "relaxed_in": "r²SCAN+rVV10", "starting_structure": "a calculated one from the Alexandria database"}, "values": {"sites": {"Ga": {"Vzz_1e21_V_per_m2": 1.4, "asymmetry": 0.79, "isotope": "69Ga", "quadrupole_coupling_size_MHz": 5.78, "highest_NQR_line_MHz": 3.18}, "U": {"Vzz_1e21_V_per_m2": null}, "Br1": {"Vzz_1e21_V_per_m2": 19.3, "asymmetry": 0.0, "Vzz_axis": "along its bonds to Ga and U", "isotope": "79Br", "quadrupole_coupling_size_MHz": 144, "highest_NQR_line_MHz": 72.2}, "Br2": {"Vzz_1e21_V_per_m2": -11.1, "asymmetry": 0.71, "Vzz_axis": "at 89° to its shortest bond (to U)", "isotope": "79Br", "quadrupole_coupling_size_MHz": 82.6, "highest_NQR_line_MHz": 44.7}}}, "ground_state": {"method": "r²SCAN+rVV10", "program": "dft", "energy_above_hull_meV_per_atom": 139, "magnetic_order": "antiferromagnetic"}, "notes_on_the_results": {"notes": ["In 10²¹ V/m², Vzz comes out as −10.8 (asymmetry 0.01) at U. That isn't given as a value, since the f shell may be partly filled, and this calculation can't be relied on for which of its orbitals are filled.", "By Löwdin's projections, Br1's p orbital along the axis of Vzz holds 1.58 electrons, and the two across it 1.80 each on average; Br2's p orbital along the axis of Vzz holds 1.81 electrons, and the two across it 1.68 each on average. These counts move charge from anions to cations, so they compare only between sites with like neighbours, and to about 0.03 electron. In our tests such counts followed large changes of a gradient, but not always those of about 10%."]}, "run_times": {"this_property": ["r²SCAN+rVV10 single point with electric field gradients (16 atoms, 90 k-points, spin-polarised): 53 s on 16 vCPUs (AMD EPYC).", "r²SCAN+rVV10 single point (16 atoms, 90 k-points, spin-polarised): 36 s on 16 vCPUs (AMD EPYC).", "Together these used 24 vCPU-minutes."]}}